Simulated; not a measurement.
{"formula": "CuPO3", "space_group": "Pbcm", "property": "relaxed structure and formation energy", "method": {"name": "r²SCAN+rVV10", "program": "dft", "known_error": "On layered crystals in our tests, it missed measured formation enthalpies by 0.08 eV per atom and volumes by 1.9% on average. Its competing phases and elements may have used any of our builds. Put on one zero, their energies agreed within 0.13 meV per atom in nine of ten, but about one magnetic run in fifty ended in another state."}, "notes": ["The hull is built from a list of measured and predicted phases of these elements, in the same method. Most of those were relaxed by a learned potential and then loosely by DFT, which in a few left the potential's cell as it was.", "In our tests the cohesive energies of 22 transition metals missed by 0.4 eV per atom on average, and a compound carries its elements' errors in proportion.", "A label such as O1 counts that element's sites, in the structure's order.", "The formation energy is relative to fcc Cu, black P (measured enthalpies usually start from red P or else from white P, which lies higher) and O₂ molecules.", "r²SCAN binds monovalent Cu in oxides too weakly against divalent Cu and the metal, by about 0.1 eV for each Cu atom in our test against measurement. So it makes Cu₂O unstable against CuO and Cu, though the real one is stable.", "r²SCAN+rVV10 puts Cu's and Ag's filled d levels too high, so such a compound's gap is typically 0.8 to 1.5 eV too narrow, and can close."], "values": {"formation_energy_eV_per_atom": -1.653, "energy_above_hull_meV_per_atom": 154, "cohesive_energy_eV_per_atom": 4.9, "band_gap_eV": 2.0, "gap_is_direct": true, "least_direct_gap_eV": 2.0, "density_g_per_cm3": 3.74, "volume_Å3_per_atom": 12.65, "magnetic_order": "none", "dimensions_of_bonding": 2, "is_polar": false, "nearest_neighbours_Å": {"P–O": 1.48, "Cu–O": 1.83}, "neighbours": {"Cu": "2 O at 1.83 Å (164° apart) and 2 Cu at 2.83 Å", "P": "4 O (1 at 1.48, 1 at 1.49 and 2 at 1.63 Å)", "O1": "2 P at 1.63 Å (111° apart)", "O2": "1 P at 1.48 Å and 1 Cu at 1.83 Å (P–O–Cu 165°)", "O3": "1 P at 1.49 Å and 1 Cu at 1.83 Å (P–O–Cu 133°)"}, "lowest_mixture_of_other_formulas": [{"formula": "CuP2O6", "space_group": "C2/c", "share_of_atoms": 0.9, "formation_energy_eV_per_atom": -2.008, "structure_is_from": "the Materials Project"}, {"formula": "Cu", "share_of_atoms": 0.1}], "energy_above_that_mixture_meV_per_atom": 154}, "structure": {"cell": {"a": 5.041, "b": 9.795, "c": 5.123}, "sites": [["Cu", "4d", 0.0656, 0.0514, 0.25], ["P", "4d", 0.3929, 0.7896, 0.25], ["O", "4c", 0.4241, 0.25, 0], ["O", "4d", 0.158, 0.6984, 0.25], ["O", "4d", 0.3577, 0.9405, 0.25]], "relaxed_in": "r²SCAN+rVV10", "before_relaxation": {"source": "a calculated one from the Alexandria database", "space_group": "P2_1/c", "cell": {"a": 5.629, "b": 10.254, "c": 5.186, "beta": 97.41}, "sites": [["Cu", "4e", 0.0703, 0.0557, 0.2762], ["P", "4e", 0.3293, 0.7108, 0.7416], ["O", "4e", 0.1103, 0.7048, 0.2052], ["O", "4e", 0.3052, 0.565, 0.7358], ["O", "4e", 0.4947, 0.7488, 0.5143]]}}, "notes_on_the_results": {"notes": ["DFT reaches this structure both by itself and after a learned potential has taken the relaxation's first steps. No distortion of lower symmetry was looked for, except any that an order of spins or orbitals brings, so the crystal may be unstable against one.", "The crystal's relaxation began in space group P2_1/c with 20 atoms in the primitive cell, and ended within 0.03 Å of the higher symmetry of space group Pbcm.", "Through its 4 O, P shares corners with 2 P (P–O–P 111°). That count leaves out Cu.", "The strongest bonds, judged by their lengths, form layers, and the shortest contact between those is Cu–O at 2.95 Å.", "Another structure of this formula, one from the Materials Project in space group R-3, lies 60 meV per atom below the crystal. That structure has a formation energy of −1.713 eV per atom and 13.7 Å³ per atom, and is listed with 30 atoms in its primitive cell. On its own mesh of k-points, that structure's gap is 2.0 eV in r²SCAN+rVV10.", "No moments survive from a start with parallel spins.", "The band gap is direct, at Γ."]}, "run_times": {"relaxation_and_ground_state": ["The learned potential PET-MAD, first guess at the structure, which DFT may not use (20 atoms): 13 s on 4 vCPUs (Intel Xeon).", "r²SCAN+rVV10 single point, 2 runs (20 atoms, spin-polarised): 8 s (48 k-points) and 8 s (32 k-points) on 16 vCPUs.", "r²SCAN+rVV10 relaxation, 5 runs (20 atoms): from 8 s (144 k-points, 2 steps) to 28 s (48 k-points, 12 steps) on 16 vCPUs, summing to 73 s.", "r²SCAN+rVV10 single point with band energies (20 atoms, 48 k-points, bands at 92 k-points): 15 s on 16 vCPUs (Intel Xeon).", "r²SCAN+rVV10 single point with band energies (20 atoms, 48 k-points, bands at 5 k-points): 22 s on 4 vCPUs (Intel Xeon).", "Together these used 30 vCPU-minutes."]}}